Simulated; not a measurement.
{"formula": "CH6BeBr3P", "space_group": "Pc", "property": "effective masses", "method": {"name": "r²SCAN+rVV10 without spin–orbit coupling or phonons, as the bare bands' conductivity masses, averaged over each edge's carriers at 300 K", "program": "The DFT code and BoltzTraP2 26.3.1", "known_error": "We have no test on bands as narrow as its holes', whose masses depend strongly on the functional, and whose real carriers often hop as small polarons, while in our tests the electrons' masses of 12 semiconductors were 8% off HSE06's."}, "notes": ["A carrier's mass is the harmonic mean over directions.", "The distance to the next band is the least at one k-point, among the states within 0.1 eV of the edge.", "A density-of-states mass gives the effective density of states at 300 K, and can lie under the conductivity mass where a band isn't parabolic.", "Values are capped at 50 mₑ. A heavier mass is only rough, and the interpolation's noise can make it far too light.", "Coordinates of k are in the reciprocal axes of the conventional cell.", "The remaining notes are on the crystal's structure and ground state.", "The gap in r²SCAN+rVV10 is typically 20 to 30% too narrow, by our tests."], "caution": "The crystal's structure or ground state is in some doubt; see the notes after the results.", "structure": {"cell": {"a": 7.933, "b": 5.797, "c": 17.524, "beta": 110.64}, "sites": [["Be", "2a", 0, 0.2302, 0], ["Be", "2a", 0.2414, 0.2588, 0.6447], ["C", "2a", 0.4686, 0.0685, 0.3614], ["C", "2a", 0.748, 0.4429, 0.1611], ["P", "2a", 0.4898, 0.0557, 0.4659], ["P", "2a", 0.7446, 0.4717, 0.2622], ["H", "2a", 0.3358, -0.0058, 0.8237], ["H", "2a", 0.388, 0.2311, 0.4834], ["H", "2a", 0.4309, 0.1538, 0.9867], ["H", "2a", 0.4831, 0.2479, 0.3464], ["H", "2a", 0.5721, 0.0387, 0.8518], ["H", "2a", 0.5692, 0.496, 0.2628], ["H", "2a", 0.6692, 0.0874, 0.5168], ["H", "2a", 0.768, 0.3879, 0.6388], ["H", "2a", 0.6203, 0.3703, 0.1219], ["H", "2a", 0.8191, 0.2753, 0.3089], ["H", "2a", 0.8478, 0.3394, 0.8034], ["H", "2a", 0.8592, 0.3305, 0.1628], ["Br", "2a", 0.0087, 0.0112, 0.6021], ["Br", "2a", 0.0346, 0.0371, 0.9021], ["Br", "2a", 0.2297, 0.4798, 0.0459], ["Br", "2a", 0.2231, 0.4314, 0.7486], ["Br", "2a", 0.4886, 0.0685, 0.6641], ["Br", "2a", 0.7495, 0.42, 0.9617]], "relaxed_in": "r²SCAN+rVV10", "starting_structure": "a calculated one from the Alexandria database"}, "values": {"electron_mass_mₑ": 0.79, "electron_masses_by_direction_mₑ": {"normal to the bc plane": 0.66, "along b": 0.66, "along c": 1.3}, "electron_density_of_states_mass_mₑ": 0.76, "effective_density_of_conduction_states_at_300_K_per_cm3": 1.7e+19, "conduction_bottom_at": "Γ", "distance_to_the_next_conduction_band_eV": 0.01, "hole_mass_mₑ": 17, "hole_masses_by_direction_mₑ": {"along b": 7.2, "at 7° from [10−1]": 48, "at 27° from the normal to the bc plane": "over 50"}, "hole_density_of_states_mass_mₑ": 11, "effective_density_of_valence_states_at_300_K_per_cm3": 9.7e+20, "valence_top_at": "zone-boundary point k = (0.5, 0.5, 0)", "distance_to_the_next_valence_band_eV": 0.0}, "ground_state": {"method": "r²SCAN+rVV10", "program": "dft", "energy_above_hull_meV_per_atom": 0, "magnetic_order": "none"}, "notes_on_the_results": {"notes": ["Holes, whose edge lies at the zone-boundary point k = (0.5, 0.5, 0): 7.19 mₑ along b, 48.5 at 7° from [10−1] and 72 at 27° from the normal to the bc plane, with a harmonic mean of 17.3. Their density-of-states mass, with all bands and valleys, is 11.5 mₑ. At the edge's own wavevector, the next band lies 0.02 eV lower. Among the states within 0.1 eV of the edge, that vertical distance falls to zero.", "The remaining notes are on the crystal's structure and ground state.", "The crystal's relaxation moved far from the starting structure."]}, "run_times": {"this_property": ["r²SCAN+rVV10 single point with band energies, 6 runs (48 atoms, 12 k-points): from 13 s (bands at 5 k-points) to 3.1 min (bands at 320 k-points) on 16 vCPUs (Intel Xeon), summing to 8.5 min.", "BoltzTraP2, band interpolation and Boltzmann transport (48 atoms, 17 bands, 214 irreducible k-points): 14 s on 4 vCPUs (Intel Xeon).", "Together these used 2.3 vCPU-hours."]}}